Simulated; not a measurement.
{"formula": "KAg2PS4", "space_group": "I-42m", "property": "relaxed structure and ground state", "method": {"name": "rev-vdW-DF2", "program": "VASP 6.6.1", "in_general": "The crystal is relaxed with density functional theory in VASP, a plane-wave PAW code, using rev-vdW-DF2, a nonlocal van der Waals functional, with spin. DFT starts from a learned potential's guess (PET-MAD or PET-OMat) where that lies near the starting structure, and from the starting structure too where the guess goes far. A few collinear magnetic orders are tried wherever a moment survives, and the relaxation keeps the starting symmetry unless such an order lowers it. All this is at 0 K, for perfectly ordered crystals, without zero-point energy, spin–orbit coupling or a Hubbard U. VASP gives the energies, forces and stresses, and our own optimiser moves the atoms and the cell, with the stress corrected for the finite cutoff."}, "structure": {"cell": {"a": 6.63, "c": 8.147}, "sites": [["K", "2a", 0, 0, 0], ["Ag", "4d", 0, 0.5, 0.25], ["P", "2b", 0, 0, 0.5], ["S", "8i", 0.1835, 0.1835, 0.3586]], "relaxed_in": "rev-vdW-DF2", "starting_structure": "a measured one from the Crystallography Open Database", "before_relaxation": {"space_group": "I-42m", "cell": {"a": 6.647, "c": 8.169}, "sites": [["K", "2a", 0, 0, 0], ["Ag", "4d", 0, 0.5, 0.25], ["P", "2b", 0, 0, 0.5], ["S", "8i", 0.1813, 0.1813, 0.3602]]}}, "values": {"volume_Å3_per_atom": 22.38, "density_g_per_cm3": 3.84, "formation_energy_eV_per_atom": -0.508, "band_gap_eV": 0.99, "least_direct_gap_eV": 1.62, "magnetic_order": "none"}, "measured": ["Measured at an unlisted temperature: a = 6.647 Å and c = 8.169 Å (Wu and Bensch, Journal of Solid State Chemistry, 2008; COD 1509658). The relaxed volume is 0.8% smaller. In the measured cell, the relaxed fractional coordinates put every atom within 0.03 Å of its measured place."], "notes_on_the_results": {"notes": ["Relaxed KAg₂PS₄: space group I-42m, 8 atoms in the primitive cell, 22.38 Å³ per atom, 3.84 g/cm³", "Neighbours: K has 8 S (4 at 3.18 and 4 at 3.39 Å) [KS₈ triangular dodecahedron]. Ag has 4 S at 2.58 Å [AgS₄, with angles of 97 and 140°]. P has 4 S at 2.07 Å. S has 1 P at 2.07 Å, 2 Ag at 2.58 Å and 2 K at 3.18 and 3.39 Å. The shortest K–Ag distance is 3.89 Å.", "Formation energy: −0.508 eV per atom, from bcc K (space group Im-3m), fcc Ag (space group Fm-3m), black P (space group Cmce; measured enthalpies start from red P or else from white P, which lies higher) and orthorhombic S₈ (space group Fddd).", "Magnetism: no moments survive from a start with parallel spins.", "Band gap (rev-vdW-DF2): 0.99 eV, indirect, from the zone-boundary point k = (0, 0, 1) to Γ. The least direct gap is 1.62 eV, at the zone-boundary point k = (0, 0, 1). Here k is in the reciprocal axes of the conventional cell."]}, "run_times": {"this_calculation": ["VASP, rev-vdW-DF2 single point, 2 runs (8 atoms): 25 s (3×3×3 k-mesh, spin-polarised, light settings) and 36 s (5×5×5 k-mesh) on 16 vCPUs (Intel Xeon).", "The learned potential PET-OMat, finite-difference Hessian to precondition DFT's relaxation (8 atoms): 9 s on 4 vCPUs (AMD EPYC).", "VASP, rev-vdW-DF2 relaxation (8 atoms, 3×3×3 k-mesh, 3 steps): 57 s on 16 vCPUs (Intel Xeon).", "VASP, rev-vdW-DF2 single point with band energies (8 atoms, 75 k-points, bands at 73 k-points): 62 s on 16 vCPUs (Intel Xeon).", "Together these used 49 vCPU-minutes."]}}